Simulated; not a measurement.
{"formula": "Li5InBr8", "space_group": "F-43m", "property": "relaxed structure and formation energy", "method": {"name": "r²SCAN+rVV10", "program": "dft"}, "notes": ["A learned potential took the relaxation's first steps, and DFT finished it. No distortion of lower symmetry was looked for, except any that an order of spins or orbitals brings, so the crystal may be unstable against one.", "The hull is built from a list of measured and predicted phases of these elements, in the same method. Most of those were relaxed by a learned potential and then loosely by DFT, which in a few left the potential's cell as it was.", "A label such as Li1 counts that element's sites, in the structure's order.", "The formation energy is relative to bcc Li, fcc In and solid Br₂.", "Our list of phases has no other structure of this formula, so none was compared.", "The gap of a halide in r²SCAN+rVV10 is typically 25 to 35% too narrow, by our tests."], "structure": {"cell": {"a": 11.162}, "sites": [["Li", "4a", 0, 0, 0], ["Li", "16e", 0.6422, 0.6422, 0.6422], ["In", "4c", 0.25, 0.25, 0.25], ["Br", "16e", 0.3814, 0.3814, 0.3814], ["Br", "16e", 0.8709, 0.8709, 0.8709]], "relaxed_in": "r²SCAN+rVV10", "before_relaxation": {"source": "a calculated one from the Alexandria database", "space_group": "F-43m", "cell": {"a": 11.399}, "sites": [["Li", "4a", 0, 0, 0], ["Li", "16e", 0.6441, 0.6441, 0.6441], ["In", "4c", 0.25, 0.25, 0.25], ["Br", "16e", 0.3803, 0.3803, 0.3803], ["Br", "16e", 0.8701, 0.8701, 0.8701]]}}, "values": {"formation_energy_eV_per_atom": -1.481, "energy_above_hull_meV_per_atom": 47, "cohesive_energy_eV_per_atom": 3.1, "band_gap_eV": 2.02, "gap_is_direct": true, "least_direct_gap_eV": 2.02, "density_g_per_cm3": 3.77, "volume_Å3_per_atom": 24.84, "magnetic_order": "none", "dimensions_of_bonding": 3, "is_polar": false, "nearest_neighbours_Å": {"Li–Br": 2.5, "In–Br": 2.54}, "neighbours": {"Li1": "4 Br at 2.50 Å [LiBr₄ tetrahedron]", "Li2": "6 Br (3 at 2.56 and 3 at 2.93 Å) [LiBr₆ octahedron, uneven bonds, angles 79 to 96°]", "In": "4 Br at 2.54 Å [InBr₄ tetrahedron]", "Br1": "1 In at 2.54 Å and 3 Li at 2.93 Å", "Br2": "4 Li (1 at 2.50 and 3 at 2.56 Å)"}, "shortest_distances_of_other_pairs_Å": {"Li–Li": 3.4}, "lowest_mixture_of_other_formulas": [{"formula": "LiBr", "space_group": "Fm-3m", "share_of_atoms": 0.714, "formation_energy_eV_per_atom": -1.736, "structure_is_from": "the Materials Project"}, {"formula": "InBr3", "space_group": "C2/m", "share_of_atoms": 0.286, "formation_energy_eV_per_atom": -1.007, "structure_is_from": "the Materials Project"}], "energy_above_that_mixture_meV_per_atom": 47}, "notes_on_the_results": {"notes": ["Through its 4 Br, Li1 shares corners with 12 Li (Li–Br–Li 130°). Through its 6 Br, Li2 shares edges with 6 Li, and corners with 3 Li (Li–Br–Li 130°) and 3 In. Through its 4 Br, In shares corners with 12 Li.", "No moments survive from a start with parallel spins.", "The band gap is direct, at Γ."], "on_the_method": {"known_error": "On compounds with a large volume per atom in our tests, it missed measured formation enthalpies by 0.06 eV per atom and volumes by 1.7% on average. Its competing phases and elements may have used any of our builds. Put on one zero, their energies agreed within 0.13 meV per atom in nine of ten, but about one magnetic run in fifty ended in another state."}}, "run_times": {"relaxation_and_ground_state": ["The learned potential PET-MAD, first guess at the structure, which DFT may not use (14 atoms): 15 s on 4 vCPUs (AMD EPYC).", "r²SCAN+rVV10 single point (14 atoms, 3×3×3 k-mesh, spin-polarised): 13 s on 4 vCPUs (Intel Xeon).", "r²SCAN+rVV10 relaxation (14 atoms, 3×3×3 k-mesh, 6 steps): 25 s on 4 vCPUs (Intel Xeon).", "r²SCAN+rVV10 relaxation (14 atoms, 5×5×5 k-mesh, 2 steps): 9 s on 16 vCPUs (Intel Xeon).", "r²SCAN+rVV10 single point with band energies, 2 runs (14 atoms, 3×3×3 k-mesh): 11 s (bands at 2 k-points) and 14 s (bands at 20 k-points) on 4 vCPUs (Intel Xeon).", "Together these used 7.6 vCPU-minutes."]}}